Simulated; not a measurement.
{"formula": "Na4MnO4", "space_group": "P-1", "property": "orbital make-up of the electronic states", "method": {"name": "r²SCAN+U (U = 1.7 eV on Mn), with Löwdin's projections of the states", "program": "our DFT code", "known_error": "In our tests on eleven compounds of Cr to Ni, VASP's U, which acts on other orbitals than our DFT code's, gave the d states 1 to 9 points more of the valence edge, in one made the lowest empty state another band's, and moved the d states' centre up by up to 0.4 eV and the anion's p down by up to 0.6 in the five where those were compared, while another choice of orbitals often changes a share by 10 to 60% of itself."}, "notes": ["Our DFT code projects the states on free atoms' orbitals, made orthogonal by Löwdin's method, and our own script averages over energy, so counts and shares are approximate.", "A shell's centre is the mean energy of the middle 80% of its filled states, over all its element's atoms, and its marks are the means around their 10% and 90% points. Its count includes its share of the bonds, so a formally empty shell has one too.", "What a shell has below the lowest energy that is counted, as in the 2s bands of N, O and F, is left out, so its count can be short.", "Energies are from the valence-band top, and states are counted down to −12 eV. A shell may have gaps between its marks, so its centre is a mean and needn't be a level. Weight in a distant band can pull a mark far out, and the centre too.", "The U lowers the filled states of the shell that it acts on and raises the empty ones, so these figures depend on its size.", "The shares of the highest filled and the lowest empty state are means over any states that are degenerate with them. Those within 0.3 eV can differ, since a flatter band nearby can outweigh that state.", "The rest of the states lies in shells that aren't named, such as most elements' outer s, or in no orbital, as between the atoms. Most metals' empty p shells aren't projected on, so their neighbours' counts and shares take in part of that weight.", "The remaining notes are on the crystal's structure and ground state.", "In our tests on oxides, the gap in r²SCAN with a U missed measured ones by 0.5 eV on average, and was about as often too wide as too narrow.", "r²SCAN+U can choose the wrong magnetic order, or give one to a crystal that really has none."], "caution": "The crystal's structure or ground state is in some doubt; see the notes after the results.", "structure": {"cell": {"a": 5.562, "b": 5.796, "c": 8.515, "alpha": 88.03, "beta": 70.96, "gamma": 67.78}, "sites": [["Na", "2i", 0.0501, 0.2251, 0.4342], ["Na", "2i", 0.2129, 0.2511, 0.024], ["Na", "2i", 0.2506, 0.734, 0.1722], ["Na", "2i", 0.4316, 0.2674, 0.6137], ["Mn", "2i", 0.3951, 0.7833, 0.7544], ["O", "2i", 0.1931, 0.9912, 0.6435], ["O", "2i", 0.2545, 0.6089, 0.9114], ["O", "2i", 0.3247, 0.4708, 0.3819], ["O", "2i", 0.4485, 0.0207, 0.1989]], "relaxed_in": "r²SCAN+U (U = 1.7 eV on Mn)", "starting_structure": "a calculated one from the Materials Project"}, "values": {"filled_shells": {"Mn 3d": {"electrons_per_atom": 4.9, "centre_eV": -4.28, "lower_mark_eV": -5.8, "upper_mark_eV": -0.9}, "O 2p": {"electrons_per_atom": 5.2, "centre_eV": -3.17, "lower_mark_eV": -4.8, "upper_mark_eV": -1.6}}, "shares_within_0.3_eV_of_the_valence_band_top_percent": {"O 2p": 59, "Mn 3d": 37, "the rest": 5}, "shares_within_0.3_eV_of_the_conduction_band_bottom_percent": {"Mn 3d": 51, "O 2p": 39, "the rest": 10}, "shares_of_the_highest_filled_state_percent": {"O 2p": 63, "Mn 3d": 34, "the rest": 3}, "shares_of_the_lowest_empty_state_percent": {"Mn 3d": 54, "O 2p": 33, "the rest": 13}, "other_spins_edge_below_the_valence_band_top_eV": 1.78, "other_spins_edge_above_the_conduction_band_bottom_eV": 1.09, "top_and_bottom_have_opposite_spins": false}, "ground_state": {"method": "r²SCAN+U", "program": "our DFT code", "energy_above_hull_meV_per_atom": 27, "magnetic_order": "ferromagnetic", "kind_of_order_is_decided_in_this_method": false}, "notes_on_the_results": {"notes": ["The remaining notes are on the crystal's structure and ground state.", "The magnetic order is undecided, since the lowest states are too close to rank with confidence.", "The gap depends on the order: in r²SCAN+U and on the same k-points, another state, with opposed spins and no net moment, has a gap that is 0.20 eV wider.", "The electrons with a U may settle in several states, and this is the lowest that a search found in this cell."]}, "run_times": {"this_property": ["Our DFT code, r²SCAN+U single point with density of states (18 atoms, 75 k-points, 924-point k-mesh for the density of states, spin-polarised): 3.4 min on 16 vCPUs (Intel Xeon)."]}}